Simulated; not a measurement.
{"formula": "Ca2Tl8Pb", "space_group": "P4/mmm", "property": "core-level shift in X-ray photoemission", "of": {"line": "Pb 4f", "reference": "lead, in space group 225"}, "method": {"name": "r²SCAN without spin–orbit coupling, with a core electron lifted to the Fermi level on one atom in a supercell of 44 atoms, and the valence electrons relaxed (ΔSCF). Our own script subtracts the reference crystal's result", "program": "VASP 6.6.1", "known_error": "In our tests on 43 lines of metals it missed the measured shifts by 0.3 eV on average, and Pd's and Pt's in intermetallics were about 0.6 too high."}, "notes": ["A positive shift is a higher binding energy than the reference's. The initial-state part is from the level's depth in the ground state, and the screening part is positive where the hole is screened less well than in the reference. Satellites, vibrations and surfaces are left out.", "The level's depth is from the crystal's own cell, and the screening part from two runs of the supercell with the same settings, with the hole and without. There the hole's atom is a species of its own, and the others may have softer PAW files.", "The reference was calculated at its measured structure."], "structure": {"cell": {"a": 4.887, "c": 13.779}, "sites": [["Ca", "2g", 0, 0, 0.329], ["Tl", "2e", 0, 0.5, 0.5], ["Tl", "2h", 0.5, 0.5, 0.3299], ["Tl", "4i", 0, 0.5, 0.155], ["Pb", "1a", 0, 0, 0]], "relaxed_in": "r²SCAN", "starting_structure": "a calculated one from the Alexandria database"}, "values": {"binding_energy_from_the_fermi_level_eV": 136.56, "binding_energy_shift_eV": -0.34, "initial_state_part_eV": -0.31, "screening_part_eV": -0.03, "counted_from": "the Fermi level", "reference_counted_from": "the Fermi level"}, "ground_state": {"method": "r²SCAN", "program": "our DFT code", "energy_above_hull_meV_per_atom": 61, "magnetic_order": "none"}, "repeats": [{"of": "a core-hole calculation", "report": ["Binding energies of Pb 4f7/2 by our DFT code in r²SCAN, with a hole in the same supercell and on the same scale: Pb 136.55 eV. Their zero is corrected by VASP's finer mesh of k-points, so this doesn't check where that lies. Less VASP's initial-state estimate, they leave a mean screening shift of −0.04 eV. Whether the crystal is treated as a metal is taken from VASP.", "The second screening shift is our DFT code's whole shift less VASP's initial-state estimate, so it includes any difference between the codes' ground-state levels."], "run_times": {"this_calculation": ["Our DFT code, r²SCAN ΔSCF core-level binding energy from a ground state and a core-hole run, 2 runs: 21 s (27 atoms, 3×3×3 k-mesh) and 2.1 min (44 atoms, 36 k-points) on 16 vCPUs (Intel Xeon)."]}}], "run_times": {"this_property": ["Its runs, timed or not, include those on its reference."]}}